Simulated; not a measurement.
{"formula": "La4Cu4O4Se3S", "space_group": "P4mm", "property": "second-order optical susceptibility", "method": {"name": "r²SCAN perturbation theory to third order, for the electrons at low frequency with the ions held", "program": "The DFT code, with our own scripts for the figures over directions", "known_error": "In our tests on 17 crystals with gaps over 1.5 eV in r²SCAN, a main entry was typically 15% from the one measured with infrared light and at worst 3 times it, in NaNO₂, and small entries were far rougher."}, "notes": ["The response has local fields but no excitons, and keeps r²SCAN's own gap, which is about 1.9 eV on its k-mesh, though a mesh can miss the band edges.", "d is half of χ⁽²⁾, in Voigt's notation with x, y and z along a, b and c. Symmetry, and Kleinman's at low frequency, gives the entries that aren't listed, and all change sign in the inverted crystal.", "A powder's d is Kurtz and Perry's root mean square over orientations, which ignores phase matching. The largest d is a size, without its sign.", "Miller's ratio is the powder's d over the cube of the mean linear susceptibility.", "Copper's filled 3d levels lie too high in r²SCAN, which often makes the gap far too narrow, so the electrons' response may be several times too large.", "The remaining notes are on the crystal's structure and ground state.", "r²SCAN puts Cu's and Ag's filled d levels too high, so such a compound's gap is typically 0.6 to 1.1 eV too narrow, and can close."], "structure": {"cell": {"a": 5.717, "c": 8.737}, "sites": [["La", "1a", 0, 0, 0.0003], ["La", "1b", 0.5, 0.5, 0.0017], ["La", "2c", 0.5, 0, 0.2855], ["Cu", "4d", 0.2642, 0.2642, 0.634], ["O", "4d", 0.2501, 0.2501, 0.1433], ["Se", "1a", 0, 0, 0.4802], ["Se", "2c", 0.5, 0, 0.806], ["S", "1b", 0.5, 0.5, 0.4736]], "relaxed_in": "r²SCAN", "starting_structure": "a calculated one from the Materials Project"}, "values": {"powder_d_pm_per_V": 0.66, "largest_d_with_pump_and_harmonic_polarised_alike_pm_per_V": 0.79, "light_polarised_for_that_d": "at θ = 46° from z, at any φ", "d_pm_per_V": {"d31": 0.57, "d33": 0.52}, "refractive_indices_for_light_polarised": {"across c": 2.715, "along c": 2.508}, "miller_ratio_pm_per_V": 0.003}, "ground_state": {"method": "r²SCAN", "program": "dft", "energy_above_hull_meV_per_atom": 0, "magnetic_order": "none"}, "run_times": {"this_property": ["r²SCAN DFPT Raman tensors and χ⁽²⁾ with their ground state (16 atoms, 48 k-points, 144-point k-mesh for the density and further k-points of its own for the field's response): 2.4 min on 16 vCPUs (Intel Xeon)."]}}